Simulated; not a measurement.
{"formula": "Na2NpPuN4", "space_group": "P2/m", "property": "relaxed structure and formation energy", "method": {"name": "r²SCAN", "program": "dft", "known_error": "On compounds of Pa to Cm in our tests, with or without rVV10, it missed over 50 measured formation enthalpies by 0.07 to 0.08 eV per atom and 147 volumes by 2.2% on average."}, "notes": ["A learned potential took the relaxation's first steps, and DFT finished it. No distortion of lower symmetry was looked for, except any that an order of spins or orbitals brings, so the crystal may be unstable against one.", "The values with spin–orbit coupling rest on a further run, with no atom moved and the spins started along c. All the others leave it out. With Pa to Cm we haven't tested the coupling's effect on the formation energy against measurement, and it can differ much between functionals and between programs.", "The hull is built from a list of measured and predicted phases of these elements, in the same method. Most of those were relaxed by a learned potential and then loosely by DFT, which in a few left the potential's cell as it was.", "In our tests the cohesive energies of Th to Cm missed by up to 1 eV per atom.", "The density takes Pu's mass number as 244.", "A label such as Na1 counts that element's sites, in the structure's order.", "The formation energy is relative to bcc Na, α-Np, distorted δ-Pu (not its usual form, antiferromagnetic in r²SCAN, unlike the real metal) and N₂ molecules.", "Our list of phases has no other structure of this formula, so none was compared.", "A partly filled 5f shell has several states in r²SCAN, and a calculation can end in one that is up to 0.1 eV per atom above the lowest, with another gap and another ranking of the magnetic orders.", "The moments on neptunium and plutonium are the spins alone, without the orbital moment, which opposes the spin and is usually as large or larger. The real moments on neptunium and plutonium, and their order, may be quite different, or they may vanish.", "Neptunium and plutonium have no stable isotopes, so this crystal is radioactive.", "Its two gaps alone don't show whether spin–orbit coupling has inverted the bands.", "With spin–orbit coupling a gap in r²SCAN is usually too narrow, unless the bands are inverted, so it needn't be nearer the real one than the gap without.", "r²SCAN can choose the wrong magnetic order, or give one to a crystal that really has none."], "caution": "Some of these results are doubtful; see the notes after them.", "structure": {"cell": {"a": 5.941, "b": 3.504, "c": 6.008, "beta": 109.49}, "sites": [["Na", "1a", 0, 0, 0], ["Na", "1f", 0, 0.5, 0.5], ["Np", "1e", 0.5, 0.5, 0], ["Pu", "1g", 0.5, 0, 0.5], ["N", "2m", 0.3131, 0, 0.7834], ["N", "2n", 0.3184, 0.5, 0.251]], "relaxed_in": "r²SCAN", "before_relaxation": {"source": "a calculated one from the Alexandria database", "space_group": "P2/m", "cell": {"a": 5.984, "b": 3.486, "c": 6.033, "beta": 109.81}, "sites": [["Na", "1a", 0, 0, 0], ["Na", "1f", 0, 0.5, 0.5], ["Np", "1e", 0.5, 0.5, 0], ["Pu", "1g", 0.5, 0, 0.5], ["N", "2m", 0.3176, 0, 0.7831], ["N", "2n", 0.322, 0.5, 0.2627]]}}, "values": {"formation_energy_eV_per_atom": -1.08, "energy_above_hull_meV_per_atom": 0, "cohesive_energy_eV_per_atom": 4.69, "band_gap_eV": 0.43, "gap_is_direct": false, "least_direct_gap_eV": 0.5, "density_g_per_cm3": 8.21, "volume_Å3_per_atom": 14.74, "magnetic_order": "ferromagnetic", "kind_of_order_is_decided_in_this_method": false, "net_moment_μB_per_formula_unit": 5.0, "formation_energy_with_spin_orbit_eV_per_atom": -1.134, "band_gap_with_spin_orbit_eV": 0.21, "dimensions_of_bonding": 3, "is_polar": false, "nearest_neighbours_Å": {"Np–N": 2.13, "Pu–N": 2.32, "Na–N": 2.6}, "neighbours": {"Na1": "6 N (2 at 2.60 and 4 at 2.65 Å) [NaN₆ octahedron, angles 78 to 102°]", "Na2": "6 N (4 at 2.70 and 2 at 2.78 Å) [NaN₆ octahedron, angles 81 to 99°]", "Np": "6 N (2 at 2.13 and 4 at 2.24 Å), 6 Na at 3.45 Å, 4 Pu at 3.48 Å and 2 Np at 3.50 Å [NpN₆ octahedron, angles 77 to 103°]", "Pu": "6 N at 2.32 Å, 6 Na at 3.45 Å, 4 Np at 3.48 Å and 2 Pu at 3.50 Å [PuN₆ octahedron, angles 76 to 104°]", "N1": "2 Np at 2.24 Å, 1 Pu at 2.32 Å and 3 Na (1 at 2.60 and 2 at 2.70 Å)", "N2": "1 Np at 2.13 Å, 2 Pu at 2.32 Å and 3 Na (2 at 2.65 and 1 at 2.78 Å)"}, "shortest_distances_of_other_pairs_Å": {"Na–Na": 3.48}, "lowest_mixture_of_other_formulas": [{"formula": "NaNpN2", "space_group": "R-3m", "share_of_atoms": 0.5, "formation_energy_eV_per_atom": -1.127, "structure_is_from": "OQMD"}, {"formula": "NaPuN2", "space_group": "R-3m", "share_of_atoms": 0.5, "formation_energy_eV_per_atom": -0.955, "structure_is_from": "Alexandria"}]}, "notes_on_the_results": {"notes": ["Through its 6 N, Na1 shares edges with 6 Na, 4 Np and 2 Pu, and corners with 6 Pu. Through its 6 N, Na2 shares edges with 6 Na, 2 Np and 4 Pu, and corners with 6 Np. Through its 6 N, Np shares edges with 6 Na, 2 Np and 4 Pu, and corners with 6 Na. Through its 6 N, Pu shares edges with 6 Na, 4 Np and 2 Pu, and corners with 6 Na.", "The magnetic order is undecided, since the lowest states are too close to rank with confidence.", "The band gap is indirect, from the zone-boundary point k = (0, 0.5, 0) to the zone-boundary point k = (0.5, 0.5, 0). Both edges of the gap belong to the majority spin. The least direct gap within one spin lies at the zone-boundary point k = (0, 0.5, 0). r²SCAN puts the filled 5f levels of neptunium and plutonium too high and the empty ones too low, so the real gap may be much wider than r²SCAN's. Here k is in the reciprocal axes of the conventional cell."]}, "run_times": {"relaxation_and_ground_state": ["The learned potential PET-OMat, first guess at the structure, which DFT may not use (8 atoms): 9 s on 4 vCPUs (Intel Xeon).", "r²SCAN single point, 7 runs (spin-polarised): from 30 s (8 atoms, 144 k-points, light settings) to 69 s (16 atoms, 72 k-points, light settings) on 4 vCPUs, summing to 6.3 min.", "r²SCAN single point, 25 runs (spin-polarised): from 25 s (16 atoms, 80 k-points, light settings) to 5.2 min (32 atoms, 40 k-points, light settings) on 16 vCPUs (AMD EPYC), summing to 31 min.", "r²SCAN relaxation (8 atoms, 144 k-points, spin-polarised, 8 steps): 68 s on 16 vCPUs (AMD EPYC).", "r²SCAN single point with band energies, 4 runs (8 atoms, 336 k-points, spin-polarised): from 35 s (bands at 45 k-points) to 47 s (bands at 313 k-points) on 16 vCPUs (AMD EPYC), summing to 2.6 min.", "r²SCAN single point with band energies (8 atoms, 96 k-points, bands at 16 k-points, spin-polarised): 41 s on 4 vCPUs (AMD EPYC).", "r²SCAN+SOC single point with band energies, 2 runs (8 atoms, 96 k-points): 52 s (bands at 16 k-points) and 3.9 min (with a search for the band edges over many further k-points) on 16 vCPUs (AMD EPYC).", "Together these used 11 vCPU-hours."]}}